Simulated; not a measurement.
{"formula": "Hf2Ni4AlSi3", "space_group": "P-4m2", "property": "electric field gradients and quadrupole couplings", "method": {"name": "r²SCAN", "program": "our DFT code", "known_error": "In our tests on 74 crystals, 83 quadrupole couplings of various elements lay typically 10% from the measured ones, and within 25% four times in five, though small ones can be far off."}, "notes": ["The gradients are for atoms at rest. Vzz is the tensor's principal value of largest size. A coupling is the size of eQVzz/h, for the isotope's tabulated quadrupole moment Q (Stone, IAEA, INDC(NDS)-0833, 2021). A site's number counts its element's sites in the structure's order.", "Spin–orbit coupling is left out, which can move the gradients at and beside Hf. In our tests it moved some heavy elements' by next to nothing, and Bi's in Bi₂Se₃ by over half."], "caution": "Some of these results are doubtful; see the notes after them.", "structure": {"cell": {"a": 3.744, "c": 9.678}, "sites": [["Hf", "2g", 0, 0.5, 0.2415], ["Ni", "1a", 0, 0, 0], ["Ni", "1b", 0.5, 0.5, 0], ["Ni", "2g", 0, 0.5, 0.6412], ["Al", "1c", 0.5, 0.5, 0.5], ["Si", "1d", 0, 0, 0.5], ["Si", "2g", 0, 0.5, 0.8661]], "relaxed_in": "r²SCAN", "starting_structure": "a calculated one from the Alexandria database"}, "values": {"sites": {"Hf": {"Vzz_1e21_V_per_m2": 13.7, "asymmetry": 0.51, "isotope": "177Hf", "quadrupole_coupling_size_MHz": 1116, "highest_NQR_line_MHz": 233}, "Ni1": {"Vzz_1e21_V_per_m2": 0.07, "asymmetry": 0.0, "isotope": "61Ni", "quadrupole_coupling_size_MHz": 0.284, "highest_NQR_line_MHz": 0.142}, "Ni2": {"Vzz_1e21_V_per_m2": -0.45, "asymmetry": 0.0, "isotope": "61Ni", "quadrupole_coupling_size_MHz": 1.75, "highest_NQR_line_MHz": 0.875}, "Ni3": {"Vzz_1e21_V_per_m2": 1.68, "asymmetry": 0.42, "isotope": "61Ni", "quadrupole_coupling_size_MHz": 6.59, "highest_NQR_line_MHz": 3.39}, "Al": {"Vzz_1e21_V_per_m2": -1.08, "asymmetry": 0.0, "Vzz_axis": "along c", "isotope": "27Al", "quadrupole_coupling_size_MHz": 3.82, "highest_NQR_line_MHz": 1.15}, "Si1": {"Vzz_1e21_V_per_m2": -0.04, "asymmetry": 0.0}, "Si2": {"Vzz_1e21_V_per_m2": -0.73, "asymmetry": 0.36}}}, "ground_state": {"method": "r²SCAN", "program": "our DFT code", "energy_above_hull_meV_per_atom": 56, "magnetic_order": "none"}, "notes_on_the_results": {"notes": ["By Löwdin's projections, Al's p orbital along the axis of Vzz holds 0.96 electrons, and the two across it 0.76 each on average. These counts move charge from anions to cations, so they compare only between sites with like neighbours, and to about 0.03 electron. In our tests an imbalance of under 0.2 electron followed the gradient poorly.", "The gradient at Ni1, Ni2 and Ni3 is less sure than the known error says. In our repeats of gradients over 0.3 × 10²¹ V/m² that passed our other checks, our DFT code's and VASP's sizes differed by over a quarter at 17 of 48 sites of Ni and 12 of 44 of Ir, against 4% of all others.", "At Hf, Ni1, Ni2, Ni3, Si1 and Si2, a coarser mesh of k-points may change the gradient by up to a quarter, or by 0.04 × 10²¹ V/m² where it is small."]}, "run_times": {"this_property": ["Our DFT code, r²SCAN single point with electric field gradients (10 atoms, 2,904 k-points): 38 s on 16 vCPUs (AMD EPYC).", "Our DFT code, r²SCAN single point with electric field gradients (10 atoms, 1,352 k-points): 63 s on 4 vCPUs (AMD EPYC).", "Our DFT code, r²SCAN single point (10 atoms, 845 k-points): 51 s on 4 vCPUs (AMD EPYC).", "Together these used 18 vCPU-minutes."]}}